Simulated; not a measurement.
{"formula": "Nb15MoO40F", "space_group": "C2", "property": "surface energy and band edges", "of": {"face": "(0 0 1)", "terminations": ["O, with NbO at 0.84 Å, O at 1.41 Å and Nb at 1.61 Å beneath it as cut", "O, with O at 1.43 Å beneath it as cut"]}, "method": {"name": "r²SCAN on a slab", "program": "dft"}, "notes": ["The cut isn't flat, but goes round some atoms.", "The cut breaks 9.3 Nb–O (1.98 to 2.19 Å) bonds per nm², for the two new faces together.", "The slab's two sides differ, so its energy and stress are their means, and any pair of numbers is in the order of the terminations.", "The slab is bare and stoichiometric. A learned potential (PET-OMat) chose its cut.", "The remaining notes are on the crystal's structure and ground state.", "The gap in r²SCAN is typically 20 to 30% too narrow, by our tests."], "caution": "Some of these results are doubtful; see the notes after them.", "values": {"mean_surface_energy_J_per_m2": null, "ionisation_energy_eV": null, "electron_affinity_eV": null}, "structure": {"cell": {"a": 22.294, "b": 3.861, "c": 20.269, "beta": 114.35}, "sites": [["Nb", "2a", 0, 0, 0], ["Nb", "4c", 0.0051, 0.004, 0.2713], ["Nb", "4c", 0.0984, 0.5077, 0.6873], ["Nb", "4c", 0.13, 1.0041, 0.9217], ["Nb", "4c", 0.1355, 0.9523, 0.1935], ["Nb", "4c", 0.1403, 0.9916, 0.4652], ["Nb", "4c", 0.2288, 0.4969, 0.6109], ["Nb", "4c", 0.2349, 0.5021, 0.8834], ["Mo", "2b", 0, 0.2497, 0.5], ["O", "4c", 0.0117, 0.5027, 0.7174], ["O", "4c", 0.0187, 0.501, 0.5783], ["O", "4c", 0.0663, 1.0018, 0.8246], ["O", "4c", 0.0661, 0.9899, 0.0968], ["O", "4c", 0.0697, -0.0025, 0.2388], ["O", "4c", 0.0683, 1.005, 0.9628], ["O", "4c", 0.0708, 1.0021, 0.5128], ["O", "4c", 0.0711, 0.9989, 0.3762], ["O", "4c", 0.0733, 1.0035, 0.6859], ["O", "4c", 0.1376, 0.4866, 0.199], ["O", "4c", 0.1492, 0.5025, 0.9173], ["O", "4c", 0.1513, 0.4982, 0.4935], ["O", "4c", 0.1549, 0.502, 0.6414], ["O", "4c", 0.1578, 0.5026, 0.7801], ["O", "4c", 0.2043, 1.0021, 0.0218], ["O", "4c", 0.2063, -0.0043, 0.1589], ["O", "4c", 0.2079, 0.993, 0.2985], ["O", "4c", 0.2083, 1.001, 0.4354], ["O", "4c", 0.2112, 0.9984, 0.584], ["O", "4c", 0.2108, 1.0022, 0.8857], ["F", "2a", 0, 0.4992, 0]], "relaxed_in": "r²SCAN", "starting_structure": "a calculated one from the Materials Project", "slab": {"atoms": 114, "thickness_A": 36.9, "surface_cell": {"a": 3.86, "b": 11.31, "gamma": 99.8}}}, "ground_state": {"method": "r²SCAN", "program": "dft", "energy_above_hull_meV_per_atom": 16, "magnetic_order": "none"}, "notes_on_the_results": {"notes": ["As cut, the slab has an electric field inside, from a polar cut or from charge that passes between its sides, and it wasn't relaxed. Another termination of this face needn't have one. Such a field tilts a slab's levels, and makes its energy depend on its thickness. So its figures are unreliable, and none is given as a value."], "on_the_method": {"known_error": "None applies, since it gives no value."}}, "run_times": {"this_property": ["The learned potential PET-OMat, first guess at the structure, which DFT may not use (57 atoms): 21 s on 4 vCPUs (AMD EPYC).", "The learned potential PET-OMat, screening and relaxations of candidate slabs, 7 runs: from 8 s (at most 128 atoms) to 13 min (at most 200 atoms, 6 faces) on 16 vCPUs, summing to 47 min.", "r²SCAN single point, 21 runs: from 33 s (57 atoms, 30 k-points) to 18 min (171 atoms, 28 k-points, cell with vacuum) on 16 vCPUs, summing to 2.2 h.", "r²SCAN single point, 3 runs (228 atoms, 28 k-points, cell with vacuum): 15 to 23 min each on 32 vCPUs (Intel Xeon), summing to 59 min.", "r²SCAN relaxation in a fixed cell, 7 runs (cell with vacuum): from 2.1 min (114 atoms, 5 k-points, 9 steps) to 32 min (228 atoms, 10 k-points, 12 steps) on 16 vCPUs (Intel Xeon), summing to 93 min.", "r²SCAN single point with band energies, 2 runs: 16 s (57 atoms, 12 k-points, bands at 1 k-point) and 8.5 min (171 atoms, 6 k-points, bands at 15 k-points, cell with vacuum) on 16 vCPUs (Intel Xeon).", "HSE06 single point with band energies (57 atoms, 12 k-points, bands at 3 k-points): 2.1 min on 32 vCPUs (Intel Xeon).", "HSE06 single point (114 atoms, 4 k-points, cell with vacuum): 12 min on 16 vCPUs (Intel Xeon).", "Together these used 111 vCPU-hours.", "These runs were for 7 cuts of its faces together."]}}